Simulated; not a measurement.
{"formula": "Sr2Pd6GaSi", "space_group": "C2/m", "property": "orbital make-up of the electronic states", "method": {"name": "r²SCAN, with Löwdin's projections of the states", "program": "our DFT code", "known_error": "In our tests on 61 crystals, our DFT code and VASP agreed within 0.05 eV on a centre and 1 point on a share nine times in ten, but another choice of orbitals often changes a share by 10 to 60% of itself, and typically moves a centre by 0.1 eV, or by 0.3 for an early metal's d and 0.7 for a metal's p."}, "notes": ["Our DFT code projects the states on free atoms' orbitals, made orthogonal by Löwdin's method, and our own script averages over energy, so counts and shares are approximate.", "A shell's centre is the mean energy of the middle 80% of its filled states, over all its element's atoms, and its marks are the means around their 10% and 90% points. Its count includes its share of the bonds, so a formally empty shell has one too.", "Energies are from the Fermi level, and states are counted down to −12 eV, or −17 for Ga 4s, Ga 4p and Si 3p. A shell may have gaps between its marks, so its centre is a mean and needn't be a level. Weight in a distant band can pull a mark far out, and the centre too.", "Densities of states are of both spins, and are converged to about 5%, except beside narrow peaks and in dips. Those at the Fermi level are averaged over about 0.1 eV, so beside a steep edge they take in its tail.", "The rest of the states lies in shells that aren't named, such as most elements' outer s, or in no orbital, as between the atoms. Most metals' empty p shells aren't projected on, so their neighbours' counts and shares take in part of that weight.", "The empty d shell of Sr is projected on for the shares, and not for the counts.", "The d shell of Sr is wide enough to take in part of the neighbours' states, so its weight at the Fermi level can be too high."], "values": {"filled_shells": {"Pd 4d": {"electrons_per_atom": 9.5, "centre_eV": -2.96, "lower_mark_eV": -4.6, "upper_mark_eV": -1.6}, "Ga 4s": {"electrons_per_atom": 1.3, "centre_eV": -6.83, "lower_mark_eV": -7.8, "upper_mark_eV": -2.6}, "Ga 4p": {"electrons_per_atom": 2.4, "centre_eV": -2.68, "lower_mark_eV": -5.0, "upper_mark_eV": -0.5}, "Si 3p": {"electrons_per_atom": 2.9, "centre_eV": -3.6, "lower_mark_eV": -5.7, "upper_mark_eV": -0.6}}, "states_at_the_fermi_level_per_eV_per_atom": 0.31, "mean_states_per_eV_per_atom_in_ranges_from_the_fermi_level": {"−1.5 to 0 eV": 0.44, "−0.3 to 0 eV": 0.24, "0 to 0.3 eV": 0.37, "0 to 1.5 eV": 0.37}, "shares_at_the_fermi_level_percent": {"Pd 4d": 32, "Si 3p": 16, "Ga 4p": 14, "Sr 4d": 12, "Ga 4s": 1, "the rest": 25}, "states_at_the_fermi_level_per_eV_per_atom_of_its_element": {"Sr 4d": 0.18, "Pd 4d": 0.16, "Ga 4s": 0.029, "Ga 4p": 0.43, "Si 3p": 0.5}}, "structure": {"cell": {"a": 11.758, "b": 5.697, "c": 7.908, "beta": 129.51}, "sites": [["Sr", "4i", 0.2595, 0, 0.8031], ["Pd", "4i", 0.251, 0, 0.3708], ["Pd", "8j", 0.0205, 0.2445, 0.2849], ["Ga", "2a", 0, 0, 0], ["Si", "2d", 0, 0.5, 0.5]], "relaxed_in": "r²SCAN", "starting_structure": "a calculated one from the Alexandria database"}, "ground_state": {"method": "r²SCAN", "program": "our DFT code", "energy_above_hull_meV_per_atom": 72, "magnetic_order": "none"}, "notes_on_the_results": {"notes": ["Within 1.5 eV of the Fermi level the density of states, per eV and atom and averaged over about 0.1 eV, is highest (1.08) at the lower end of that range. Within 1.5 eV of the Fermi level it is lowest (0.23) at −0.20 eV."]}, "run_times": {"this_property": ["Our DFT code, r²SCAN single point with density of states, 2 runs (10 atoms, 8×8×8 k-mesh, 14×14×14 k-mesh for the density of states): 56 s each on 16 vCPUs (AMD EPYC).", "Of these, the runs added for the analysis of the shells (methods run: r²SCAN) used 15 vCPU-minutes.", "Of these, the runs added for the analysis of the Fermi level (methods run: r²SCAN) used 15 vCPU-minutes.", "A calculation may also rest on runs that weren't added for it."]}}